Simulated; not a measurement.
{"formula": "KThPt2Sb2", "space_group": "P-3m1", "property": "optical response and colour of a metal", "method": {"name": "r²SCAN+rVV10", "program": "dft", "known_error": "In our tests on 21 metals, its reflectance near 633 nm missed the measured one by 4 percentage points in the median, but by 19 to 28 in copper, TiN and AuAl₂, and in an earlier test by 38 in VN."}, "notes": ["The spectrum is that of independent particles, without local fields or spin–orbit coupling. The free electrons' damping isn't calculated, but taken as 0.1 eV. The transitions between bands are smeared by 0.1 eV, and their lifetimes, which would smooth peaks and dips, are left out.", "A reflectance is a flat surface's at normal incidence, and the colour is that of its mirror reflection in daylight. They and ε are means over polarisations. The film is free-standing and has that mean ε, and the sunlight is AM1.5G. The sphere is far smaller than the wavelength, and a value for a range is a mean over photon energy. The dip is the lowest clear local minimum from 390 to 750 nm, and its place is only rough.", "The lowest plasmon is taken as the first energy at which ε₁ rises through zero with an ε₂ under 2, or under 5 if that zero is sharp. The strongest peak of energy loss can lie far higher. Over 8 eV ε₁ often grazes zero, so the plasmon can be many eV wide, and another zero could have counted. Its energy hasn't been tested against measurement."], "structure": {"cell": {"a": 4.432, "c": 9.661}, "sites": [["K", "1a", 0, 0, 0], ["Th", "1b", 0, 0, 0.5], ["Pt", "2d", "1/3", "2/3", 0.3205], ["Sb", "2d", "1/3", "2/3", 0.7452]], "relaxed_in": "r²SCAN+rVV10", "starting_structure": "a calculated one from the Alexandria database"}, "values": {"unscreened_plasma_energy_of_free_electrons_eV": 3.21, "least_unscreened_plasma_energy_over_polarisations_eV": 0.46, "polarisation_of_plasmon_and_onset": "across c", "lowest_plasmon_eV": 12.57, "interband_onset_eV": null, "reflectance_percent": {"450 nm": 26, "550 nm": 42, "633 nm": 52, "650 nm": 51}, "permittivity_at_633_nm": {"ε1": -2.3, "ε2": 14}, "dip_in_reflectance": {"wavelength_nm": 480, "reflectance_percent": 23}, "interband_ε2": {"0.5 eV": 14, "0.75 eV": 7.2, "1 eV": 21, "1.25 eV": 16, "1.5 eV": 11, "2 eV": 12, "3 eV": 7.3, "5 eV": 8.1}, "plasmonic_quality_−ε1/ε2_at_633_nm": 0.16, "colour_CIELAB": {"L*": 71, "a*": 8, "b*": 22, "C*": 24}, "sunlight_absorbed_by_an_opaque_piece_percent": 56, "daylight_through_a_10_nm_film_percent": 53, "width_of_hyperbolic_range_eV": 0.41, "absorption_of_a_small_sphere_in_water_um2_per_um3": {"400 to 700 nm": 17, "700 to 1350 nm": 5.7}, "mean_interband_ε2_from_800_to_2500_nm": 14}, "ground_state": {"method": "r²SCAN+rVV10", "program": "dft", "energy_above_hull_meV_per_atom": 5, "magnetic_order": "none"}, "notes_on_the_results": {"notes": ["The free electrons' plasma energy is 3.21 eV (3.9 across c and 0.5 along c). The plasmon is given for light polarised across c, where the crystal conducts best. That polarisation's ε₁ first rises through zero at 0.81 eV, but with an ε₂ of 12 that is too damped to count as a plasmon. The lowest zero that is sharp, or has little loss, is the plasmon at 12.57 eV.", "Up to 8 eV, the mean ε₂ of the transitions between bands has local peaks of 22 at 1.1 eV, 17 at 1.8 eV and 11 at 3.4 eV. For light polarised across c, the ε₂ of the transitions between bands is already over 1 at 0.3 eV, the lowest energy that is looked at, so no onset is given. A clear window, in which it stays under 1 just above the plasmon, is looked for only where the plasmon lies under 5 eV.", "At 633 nm, by axis, ε is −8.0 + 17i across c and 9.1 + 8.0i along c. Depending on the polarisation, it reflects 62% across c and 34% along c, a contrast of 28 points.", "Between 0.5 and 5 eV, a small sphere of it in water absorbs with its most prominent peak at 2.33 eV, where its cross-section for each volume is 33 μm² per μm³ and ε is −2.2 + 5.1i for the polarisation that absorbs most. By 5 eV that cross-section has risen further, to 50. The sphere's plasmon needs ε₁ near −3.5 and a small ε₂.", "From 0.3 eV, the lowest energy that is looked at, to 0.71 eV the crystal is hyperbolic: ε₁ is negative for one polarisation and positive for another, and in both larger in size than ε₂. The loss matters least at 0.44 eV, where ε is −68 + 41i across c and 14 + 4.0i along c. Its upper end is set by the negative ε₁, and just beyond it ε is −13 + 13i across c."]}, "run_times": {"this_property": ["r²SCAN+rVV10 single point with independent-particle optics (6 atoms, 450 k-points, 112 bands, k·p interpolation between the k-points): 1.7 min on 4 vCPUs (Intel Xeon)."]}}